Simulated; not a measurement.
{"material": "amorphous Be₀.₆Sr₀.₄O₁ on monolayer MoTe₂", "family": "amorphous insulators on monolayer channels", "design": {"channel": "MoTe2", "host": "Be", "guest": "Sr", "share": 0.4, "nitrogen": 0}, "what": "one periodic stack of amorphous Be₀.₆Sr₀.₄O₁ and monolayer MoTe₂, with two interfaces", "formula": "Be51Mo12Sr34H8O89Te24", "method": "A stack is periodic, with one perfect trigonal prismatic sheet of 12 formula units between the two faces of a film of the insulator. The film was melted and quenched alone by the learned potential PET-MAD, with every mass set to 25 u, and four hydrogens on each face, which extra anions balance (two H₂O in an oxide). Restraints kept it within 21 Å, the anions apart, and each hydrogen on an anion near its face. That potential, with D3's dispersion, laid the sheet on the film and set the stack's height. Then r²SCAN+rVV10 relaxed its atoms for up to about eight steps at Γ, and r²SCAN at one other k-point lined up the sheet and the film's middle by the potentials at their atoms. The insulator's edges are medians over 6 cells of the glass alone, which PET-MAD quenched and r²SCAN relaxed. They are from PBE0 with 1/ε∞ of exact exchange, in one snapshot of PET-MAD's zero-point and 300 K vibrations. The sheet is cut from the 2H crystal, as r²SCAN+rVV10 relaxes that. Its edges are the free sheet's in HSE06, each moved as spin–orbit coupling moves r²SCAN's. The code is our DFT code, but for the crystal, the spin–orbit shifts and the glass's ε∞, which are VASP's.", "check_against_measurements": {"summary": "This method failed its check, against 20 barriers for holes by photoemission on MoS₂ and WS₂ of one or more layers. A change of insulator was 1.31 eV off (root mean square), where 0.5 was allowed and predicting no change gives 1.28. The values were 1.0 eV off, and the worst, one each of TiO₂ and ZnO, 2.5 eV. Three changes of channel on silica were 0.95 eV off, against 0.57. Six conduction edges by internal photoemission were from 0.4 eV too low to 1.4 eV too high. These figures are from before hydrogen was tethered to the anions in the melt. The channel's gap, which the barrier for electrons subtracts, is unchecked, as are the density, the permittivity and the bonds.", "properties": {}}, "caveats": ["The barriers rest on the dipoles of the film's faces, which the potential and the assumed amount of hydrogen set, and the standard errors leave that out. The potential feels no long-range field, and nothing keeps a film unpolarised. So a stack's barriers are for the film's middle, between faces whose own can differ by 2 eV. An insulator that is grown on a sheet may meet it quite differently, and its screening of the sheet's gap isn't included.", "A stack has a gap if r²SCAN gives it over 0.3 eV at its one k-point. The others are averaged in, and the mean is unsound if they are the majority.", "By our own rule, a cell is partly crystallised if its cations' strongest Bragg peak is over half a perfect crystal's. Glassy ones have 0.15 to 0.4 of it, and some lie between.", "The hybrid's gaps of these glasses can miss those of real films by about 2 eV either way. Silica's is 9.9 eV against a measured 8.9 (Afanas'ev and Stesmans, 2000).", "The quick quench leaves defects in some films, such as molecules of water, or silicon with under four anions."], "this_stack": {"electron_barrier_ev": 3.193, "hole_barrier_ev": 1.639, "r2scan_gap_at_one_k_point_ev": 0.91}, "mean_of_all_stacks": {"electron_barrier_ev": 3.3, "hole_barrier_ev": 1.53, "percent_with_a_gap": 100.0}, "partly_crystallised": false, "strongest_bragg_peak_of_the_cations": 0.091, "closest_pair_across_without_hydrogen": {"atoms": "Te–O", "angstrom": 2.96}, "hydrogens_on_no_anion": 0, "oxygens_with_two_or_more_hydrogens": 0, "quench_ps": 14.7, "structure_from_learned_potential": {"lattice_angstrom": [[12.271, 0.0, 0.0], [-6.135, 10.627, 0.0], [0.0, 0.0, 25.79]], "sites_fractional": [["Mo", 0.1888, 0.6498, 0.0591], ["Te", 0.8591, 0.3209, 0.9901], ["Te", 0.859, 0.3198, 0.1284], ["Mo", 0.3581, 0.9867, 0.059], ["Te", 0.0239, 0.6537, 0.9901], ["Te", 0.0264, 0.653, 0.1298], ["Mo", 0.1915, 0.1532, 0.0593], ["Te", 0.8581, 0.8187, 0.9896], ["Te", 0.8582, 0.8188, 0.1284], ["Mo", 0.3601, 0.4873, 0.0593], ["Te", 0.0252, 0.1529, 0.9893], ["Te", 0.0254, 0.1525, 0.1293], ["Mo", 0.5248, 0.8176, 0.0598], ["Te", 0.1928, 0.4847, 0.9899], ["Te", 0.1925, 0.486, 0.1288], ["Mo", 0.5248, 0.3185, 0.0595], ["Te", 0.1904, 0.9855, 0.9898], ["Te", 0.1911, 0.9853, 0.1286], ["Mo", 0.6907, 0.6536, 0.0593], ["Te", 0.3592, 0.3199, 0.9899], ["Te", 0.3581, 0.3195, 0.129], ["Mo", 0.8602, 0.9865, 0.0593], ["Te", 0.5248, 0.6528, 0.9891], ["Te", 0.525, 0.6528, 0.1299], ["Mo", 0.6918, 0.1526, 0.0593], ["Te", 0.3559, 0.8173, 0.9906], ["Te", 0.3564, 0.8168, 0.1274], ["Mo", 0.8601, 0.4882, 0.0599], ["Te", 0.5253, 0.1524, 0.9892], ["Te", 0.5252, 0.1516, 0.1288], ["Mo", 0.0246, 0.8184, 0.0598], ["Te", 0.6918, 0.4864, 0.9903], ["Te", 0.6919, 0.4872, 0.1286], ["Mo", 0.0261, 0.3194, 0.0595], ["Te", 0.6917, 0.9843, 0.9909], ["Te", 0.6922, 0.9856, 0.1285], ["Be", 0.9486, 0.9305, 0.5799], ["O", 0.9139, 0.1534, 0.2723], ["O", 0.0722, 0.5272, 0.8807], ["Be", 0.5266, 0.6238, 0.351], ["O", 0.2165, 0.3943, 0.6299], ["Be", 0.1163, 0.3096, 0.4855], ["Sr", 0.5302, 0.312, 0.6574], ["Be", 0.1845, 0.5379, 0.4329], ["Be", 0.9063, 0.8681, 0.3696], ["O", 0.8772, 0.4661, 0.6113], ["Be", 0.74, 0.2414, 0.8391], ["O", 0.355, 0.7912, 0.7664], ["O", 0.8641, 0.3359, 0.8164], ["Be", 0.6646, 0.8334, 0.3906], ["O", 0.5126, 0.3441, 0.3743], ["Be", 0.1985, 0.4531, 0.7676], ["O", 0.0844, 0.0324, 0.7561], ["O", 0.3101, 0.9559, 0.3372], ["Be", 0.7934, 0.9967, 0.7239], ["O", 0.4524, 0.5254, 0.4785], ["Be", 0.8793, 0.5035, 0.6692], ["O", 0.9516, 0.0631, 0.5789], ["O", 0.2319, 0.0226, 0.5205], ["Sr", 0.9016, 0.3786, 0.458], ["O", 0.6755, 0.1747, 0.3887], ["O", 0.6167, 0.2036, 0.8115], ["O", 0.0754, 0.749, 0.6467], ["Be", 0.6973, 0.7191, 0.3121], ["Be", 0.2554, 0.9048, 0.5089], ["Be", 0.4352, 0.599, 0.4343], ["O", 0.5914, 0.4291, 0.5694], ["Sr", 0.3252, 0.6253, 0.6231], ["Be", 0.1626, 0.7036, 0.5228], ["Sr", 0.7256, 0.9464, 0.8358], ["O", 0.7977, 0.9796, 0.6601], ["O", 0.5016, 0.8871, 0.8733], ["O", 0.4934, 0.3941, 0.2725], ["O", 0.7712, 0.5799, 0.5097], ["Sr", 0.5759, 0.7511, 0.7327], ["O", 0.0101, 0.0019, 0.3818], ["Be", 0.9071, 0.0865, 0.63], ["O", 0.2182, 0.7961, 0.4689], ["Be", 0.3647, 0.0048, 0.3907], ["Sr", 0.7822, 0.2448, 0.7332], ["Sr", 0.3523, 0.9125, 0.2501], ["O", 0.9475, 0.4691, 0.71], ["O", 0.542, 0.9114, 0.2658], ["Sr", 0.9522, 0.5585, 0.8084], ["O", 0.0494, 0.4154, 0.5756], ["Sr", 0.9431, 0.8059, 0.71], ["Sr", 0.8986, 0.6697, 0.5888], ["O", 0.1433, 0.5473, 0.773], ["Sr", 0.7675, 0.2419, 0.5941], ["O", 0.3399, 0.6835, 0.2831], ["O", 0.6451, 0.3813, 0.742], ["O", 0.8608, 0.5221, 0.4032], ["Sr", 0.237, 0.0453, 0.6967], ["Be", 0.0855, 0.5343, 0.7182], ["O", 0.4089, 0.4866, 0.3501], ["O", 0.1294, 0.442, 0.4783], ["O", 0.1609, 0.7221, 0.2629], ["Be", 0.7814, 0.7511, 0.79], ["O", 0.2272, 0.3006, 0.5098], ["O", 0.5902, 0.7542, 0.633], ["Be", 0.0782, 0.3491, 0.6188], ["Sr", 0.4925, 0.9894, 0.7019], ["Be", 0.1574, 0.7454, 0.6882], ["O", 0.622, 0.8593, 0.5405], ["O", 0.2514, 0.6514, 0.5426], ["O", 0.9107, 0.346, 0.3592], ["O", 0.5635, 0.696, 0.4069], ["Be", 0.7667, 0.2798, 0.3501], ["Be", 0.1003, 0.9243, 0.544], ["Be", 0.5671, 0.8433, 0.5947], ["O", 0.6757, 0.9538, 0.4151], ["O", 0.2202, 0.8352, 0.8349], ["O", 0.3538, 0.1221, 0.2511], ["O", 0.0847, 0.9513, 0.6053], ["O", 0.6806, 0.62, 0.7504], ["Sr", 0.1506, 0.101, 0.4549], ["O", 0.8234, 0.8118, 0.6042], ["O", 0.7712, 0.7474, 0.2604], ["O", 0.0241, 0.5703, 0.5237], ["Be", 0.9652, 0.0407, 0.7764], ["Be", 0.6, 0.5882, 0.8021], ["O", 0.7175, 0.327, 0.5174], ["Be", 0.2377, 0.3441, 0.6815], ["O", 0.6397, 0.5793, 0.3368], ["Sr", 0.3144, 0.468, 0.2652], ["O", 0.4273, 0.149, 0.7506], ["Sr", 0.2017, 0.1971, 0.5884], ["O", 0.9014, 0.7375, 0.8009], ["O", 0.4602, 0.3141, 0.4809], ["Sr", 0.517, 0.1855, 0.3223], ["Sr", 0.2596, 0.7426, 0.365], ["Sr", 0.4386, 0.8136, 0.4819], ["Be", 0.0223, 0.6691, 0.2693], ["O", 0.9967, 0.1968, 0.4627], ["O", 0.1956, 0.2777, 0.3248], ["O", 0.7705, 0.8406, 0.3539], ["O", 0.2844, 0.1228, 0.8621], ["Be", 0.2468, 0.8216, 0.7787], ["O", 0.8204, 0.8912, 0.7558], ["Be", 0.1375, 0.5149, 0.5289], ["Be", 0.0153, 0.2319, 0.7088], ["O", 0.1451, 0.3404, 0.7261], ["Be", 0.6109, 0.0297, 0.3999], ["O", 0.1376, 0.4914, 0.2428], ["Be", 0.3943, 0.926, 0.5902], ["O", 0.9277, 0.7553, 0.3747], ["O", 0.3531, 0.5746, 0.7495], ["O", 0.4027, 0.9753, 0.5339], ["Be", 0.2945, 0.3559, 0.3651], ["Be", 0.3557, 0.3756, 0.4758], ["O", 0.9735, 0.8954, 0.5177], ["O", 0.633, 0.1857, 0.6606], ["O", 0.1355, 0.8087, 0.5515], ["Sr", 0.1785, 0.0583, 0.319], ["Be", 0.3415, 0.0598, 0.5643], ["Sr", 0.9783, 0.7112, 0.4621], ["Sr", 0.619, 0.6423, 0.5489], ["Sr", 0.7331, 0.5148, 0.267], ["Sr", 0.5324, 0.1603, 0.4719], ["O", 0.3064, 0.9647, 0.619], ["O", 0.4657, 0.9723, 0.4122], ["Be", 0.9818, 0.4916, 0.5744], ["O", 0.7554, 0.1544, 0.8803], ["Sr", 0.7456, 0.9342, 0.2641], ["Be", 0.408, 0.2678, 0.4168], ["O", 0.9603, 0.0603, 0.8372], ["Sr", 0.9844, 0.1876, 0.367], ["Be", 0.5112, 0.4406, 0.3337], ["Sr", 0.2925, 0.2507, 0.7859], ["O", 0.973, 0.2301, 0.6496], ["O", 0.6636, 0.9825, 0.7442], ["Be", 0.7023, 0.4429, 0.5325], ["O", 0.9527, 0.5769, 0.3161], ["O", 0.5621, 0.719, 0.3039], ["Be", 0.482, 0.7742, 0.2836], ["Be", 0.7387, 0.8483, 0.6324], ["Be", 0.9054, 0.7883, 0.2466], ["Sr", 0.0681, 0.9269, 0.8408], ["Be", 0.4821, 0.3164, 0.5412], ["Be", 0.3702, 0.5016, 0.7982], ["O", 0.7251, 0.3127, 0.2983], ["Sr", 0.2887, 0.6837, 0.8562], ["Be", 0.5611, 0.2542, 0.7696], ["Be", 0.2805, 0.655, 0.744], ["Be", 0.9649, 0.4955, 0.3667], ["O", 0.2361, 0.4177, 0.8206], ["O", 0.4092, 0.2007, 0.5762], ["O", 0.9349, 0.6855, 0.2327], ["Be", 0.9026, 0.626, 0.3616], ["Sr", 0.8321, 0.9892, 0.4932], ["Sr", 0.6485, 0.5226, 0.428], ["O", 0.9185, 0.1307, 0.743], ["Be", 0.207, 0.6272, 0.2592], ["O", 0.4632, 0.8682, 0.6156], ["O", 0.3259, 0.6245, 0.4247], ["O", 0.0899, 0.553, 0.3993], ["O", 0.8074, 0.5717, 0.6818], ["O", 0.01, 0.9343, 0.2503], ["O", 0.3033, 0.2681, 0.6824], ["O", 0.178, 0.8352, 0.7327], ["Be", 0.711, 0.5223, 0.7272], ["O", 0.3008, 0.307, 0.4184], ["O", 0.2018, 0.6447, 0.6888], ["Sr", 0.9285, 0.3593, 0.2625], ["O", 0.4719, 0.4733, 0.8076], ["Be", 0.1549, 0.8623, 0.6103], ["Sr", 0.0102, 0.2837, 0.8531], ["O", 0.6601, 0.7231, 0.8253], ["O", 0.3555, 0.1184, 0.4106], ["Sr", 0.4229, 0.0348, 0.8457], ["H", 0.9879, 0.1564, 0.2581], ["H", 0.355, 0.1551, 0.2172], ["H", 0.0673, 0.9533, 0.2218], ["H", 0.4349, 0.3073, 0.2637], ["H", 0.2881, 0.1685, 0.893], ["H", 0.0337, 0.5242, 0.9135], ["H", 0.6857, 0.1063, 0.9031], ["H", 0.5194, 0.8836, 0.9094]]}, "structure_after_r2scan": {"lattice_angstrom": [[12.271, 0.0, 0.0], [-6.135, 10.627, 0.0], [0.0, 0.0, 25.79]], "sites_fractional": [["Mo", 0.1876, 0.6045, 0.0611], ["Te", 0.8798, 0.2973, 0.9974], ["Te", 0.8795, 0.2954, 0.1222], ["Mo", 0.3766, 0.976, 0.0609], ["Te", 0.0426, 0.6296, 0.9883], ["Te", 0.0425, 0.6266, 0.1357], ["Mo", 0.193, 0.1105, 0.0599], ["Te", 0.8779, 0.7941, 0.9969], ["Te", 0.8753, 0.7951, 0.1226], ["Mo", 0.3784, 0.4794, 0.059], ["Te", 0.0452, 0.128, 0.986], ["Te", 0.0439, 0.1275, 0.133], ["Mo", 0.561, 0.793, 0.0606], ["Te", 0.2111, 0.4614, 0.9863], ["Te", 0.2116, 0.4588, 0.1333], ["Mo", 0.5588, 0.293, 0.0598], ["Te", 0.2091, 0.958, 0.9882], ["Te", 0.2085, 0.9599, 0.133], ["Mo", 0.6925, 0.6113, 0.0598], ["Te", 0.3763, 0.2941, 0.9964], ["Te", 0.376, 0.295, 0.1223], ["Mo", 0.8784, 0.979, 0.0591], ["Te", 0.5449, 0.629, 0.986], ["Te", 0.543, 0.6267, 0.1336], ["Mo", 0.6948, 0.1121, 0.0596], ["Te", 0.3724, 0.7885, 0.0002], ["Te", 0.3743, 0.7893, 0.1232], ["Mo", 0.8776, 0.4796, 0.0609], ["Te", 0.5417, 0.1258, 0.9874], ["Te", 0.5453, 0.1278, 0.133], ["Mo", 0.0586, 0.7923, 0.0616], ["Te", 0.7103, 0.4608, 0.9873], ["Te", 0.7087, 0.4605, 0.1324], ["Mo", 0.0632, 0.2941, 0.0597], ["Te", 0.7104, 0.9603, 0.9873], ["Te", 0.7119, 0.9621, 0.1322], ["Be", 0.9424, 0.9367, 0.5796], ["O", 0.9167, 0.1656, 0.2719], ["O", 0.0751, 0.5149, 0.8851], ["Be", 0.5237, 0.6325, 0.3518], ["O", 0.2133, 0.3977, 0.6312], ["Be", 0.1113, 0.3169, 0.4867], ["Sr", 0.5289, 0.3148, 0.6562], ["Be", 0.1831, 0.5446, 0.4321], ["Be", 0.9052, 0.8775, 0.3687], ["O", 0.8739, 0.4696, 0.6125], ["Be", 0.7346, 0.2447, 0.8406], ["O", 0.3508, 0.7959, 0.768], ["O", 0.8601, 0.3429, 0.8198], ["Be", 0.6617, 0.8405, 0.3907], ["O", 0.5057, 0.3519, 0.3729], ["Be", 0.1994, 0.4582, 0.7683], ["O", 0.0822, 0.0362, 0.7577], ["O", 0.3081, 0.9632, 0.3351], ["Be", 0.791, 0.001, 0.7261], ["O", 0.4459, 0.5311, 0.4794], ["Be", 0.8755, 0.5089, 0.6701], ["O", 0.9444, 0.0691, 0.5795], ["O", 0.227, 0.0289, 0.5201], ["Sr", 0.8995, 0.3863, 0.4574], ["O", 0.6676, 0.181, 0.386], ["O", 0.614, 0.2068, 0.8105], ["O", 0.0717, 0.7535, 0.6468], ["Be", 0.6946, 0.727, 0.3118], ["Be", 0.2489, 0.9103, 0.5082], ["Be", 0.4321, 0.607, 0.4352], ["O", 0.588, 0.4351, 0.569], ["Sr", 0.3203, 0.6276, 0.6212], ["Be", 0.1562, 0.7096, 0.5221], ["Sr", 0.7223, 0.9484, 0.8374], ["O", 0.7964, 0.9835, 0.6624], ["O", 0.4958, 0.8896, 0.8761], ["O", 0.4879, 0.4056, 0.271], ["O", 0.7672, 0.5865, 0.509], ["Sr", 0.5753, 0.7542, 0.7325], ["O", 0.008, 0.013, 0.3801], ["Be", 0.9028, 0.092, 0.6315], ["O", 0.2107, 0.8017, 0.4679], ["Be", 0.3602, 0.0114, 0.3893], ["Sr", 0.7804, 0.253, 0.7345], ["Sr", 0.3527, 0.9216, 0.248], ["O", 0.9451, 0.4794, 0.7124], ["O", 0.5413, 0.9181, 0.2625], ["Sr", 0.9552, 0.5674, 0.811], ["O", 0.0489, 0.4227, 0.5764], ["Sr", 0.9391, 0.8075, 0.7118], ["Sr", 0.8916, 0.6727, 0.5898], ["O", 0.1422, 0.551, 0.7741], ["Sr", 0.7672, 0.2454, 0.5926], ["O", 0.3363, 0.6931, 0.2808], ["O", 0.6389, 0.3843, 0.7417], ["O", 0.8607, 0.5321, 0.4015], ["Sr", 0.2325, 0.047, 0.6971], ["Be", 0.0835, 0.5402, 0.7196], ["O", 0.4051, 0.496, 0.3502], ["O", 0.1278, 0.4505, 0.4781], ["O", 0.1577, 0.7327, 0.2565], ["Be", 0.7797, 0.7549, 0.7928], ["O", 0.2216, 0.3052, 0.5103], ["O", 0.5868, 0.7622, 0.6331], ["Be", 0.0754, 0.3547, 0.6202], ["Sr", 0.4931, 0.993, 0.701], ["Be", 0.1535, 0.7488, 0.6883], ["O", 0.6163, 0.8682, 0.5403], ["O", 0.2471, 0.66, 0.5419], ["O", 0.9051, 0.3523, 0.3573], ["O", 0.5622, 0.7028, 0.4081], ["Be", 0.7613, 0.286, 0.348], ["Be", 0.0946, 0.9304, 0.5436], ["Be", 0.5612, 0.8494, 0.5947], ["O", 0.6707, 0.9614, 0.4134], ["O", 0.205, 0.8222, 0.8365], ["O", 0.3515, 0.1318, 0.2491], ["O", 0.0775, 0.9552, 0.6051], ["O", 0.6796, 0.6262, 0.752], ["Sr", 0.1458, 0.1063, 0.4547], ["O", 0.8167, 0.817, 0.6021], ["O", 0.7686, 0.7562, 0.2598], ["O", 0.0189, 0.5746, 0.5238], ["Be", 0.9607, 0.0402, 0.7782], ["Be", 0.5996, 0.5927, 0.8041], ["O", 0.7141, 0.3331, 0.5165], ["Be", 0.2346, 0.3478, 0.6829], ["O", 0.6358, 0.5871, 0.3366], ["Sr", 0.3104, 0.4766, 0.2662], ["O", 0.424, 0.1486, 0.7498], ["Sr", 0.196, 0.2009, 0.5889], ["O", 0.8989, 0.7405, 0.8032], ["O", 0.4561, 0.321, 0.4801], ["Sr", 0.5111, 0.1944, 0.3215], ["Sr", 0.2561, 0.749, 0.3642], ["Sr", 0.4331, 0.8212, 0.4816], ["Be", 0.0189, 0.6754, 0.266], ["O", 0.9889, 0.2059, 0.4639], ["O", 0.1943, 0.2876, 0.3233], ["O", 0.7681, 0.8472, 0.3542], ["O", 0.2872, 0.121, 0.8621], ["Be", 0.2362, 0.8168, 0.78], ["O", 0.8196, 0.8961, 0.7584], ["Be", 0.1335, 0.5229, 0.5286], ["Be", 0.0122, 0.2353, 0.7104], ["O", 0.142, 0.3443, 0.7276], ["Be", 0.6044, 0.0363, 0.3986], ["O", 0.1362, 0.5028, 0.2368], ["Be", 0.3872, 0.9297, 0.5902], ["O", 0.9298, 0.7662, 0.373], ["O", 0.3526, 0.5793, 0.7508], ["O", 0.396, 0.9795, 0.5336], ["Be", 0.2914, 0.3644, 0.3649], ["Be", 0.3497, 0.3817, 0.476], ["O", 0.9701, 0.906, 0.5162], ["O", 0.6347, 0.1906, 0.6605], ["O", 0.1276, 0.8136, 0.5508], ["Sr", 0.1756, 0.0652, 0.3178], ["Be", 0.3362, 0.065, 0.5639], ["Sr", 0.9724, 0.7208, 0.4624], ["Sr", 0.6127, 0.6473, 0.5486], ["Sr", 0.7283, 0.5209, 0.2682], ["Sr", 0.5254, 0.165, 0.4722], ["O", 0.3, 0.9696, 0.6187], ["O", 0.4594, 0.9777, 0.4118], ["Be", 0.9782, 0.4966, 0.5751], ["O", 0.7424, 0.1528, 0.8815], ["Sr", 0.746, 0.9467, 0.2689], ["Be", 0.4023, 0.2746, 0.416], ["O", 0.9566, 0.0599, 0.8395], ["Sr", 0.9867, 0.201, 0.3674], ["Be", 0.5062, 0.4496, 0.3327], ["Sr", 0.294, 0.2538, 0.7865], ["O", 0.9699, 0.2354, 0.6515], ["O", 0.6604, 0.9847, 0.7459], ["Be", 0.6983, 0.449, 0.5318], ["O", 0.9553, 0.5872, 0.3144], ["O", 0.5588, 0.7284, 0.305], ["Be", 0.4797, 0.7822, 0.2819], ["Be", 0.7353, 0.8551, 0.6322], ["Be", 0.9003, 0.7913, 0.244], ["Sr", 0.067, 0.9297, 0.8413], ["Be", 0.4777, 0.3228, 0.5406], ["Be", 0.3705, 0.5054, 0.7992], ["O", 0.7206, 0.3208, 0.2961], ["Sr", 0.2817, 0.6786, 0.8573], ["Be", 0.5573, 0.2565, 0.769], ["Be", 0.2798, 0.66, 0.7445], ["Be", 0.9627, 0.502, 0.3653], ["O", 0.2367, 0.4213, 0.8211], ["O", 0.4056, 0.2062, 0.5753], ["O", 0.926, 0.6847, 0.2293], ["Be", 0.906, 0.6371, 0.3603], ["Sr", 0.8264, 0.996, 0.4938], ["Sr", 0.6455, 0.528, 0.4272], ["O", 0.9162, 0.1358, 0.746], ["Be", 0.2056, 0.6389, 0.2546], ["O", 0.4558, 0.8716, 0.6158], ["O", 0.3244, 0.6341, 0.4242], ["O", 0.0887, 0.5552, 0.3966], ["O", 0.8017, 0.5762, 0.6819], ["O", 0.0112, 0.9336, 0.2481], ["O", 0.2995, 0.2706, 0.6838], ["O", 0.1689, 0.834, 0.7342], ["Be", 0.706, 0.5259, 0.7277], ["O", 0.2944, 0.3136, 0.4182], ["O", 0.2, 0.649, 0.6895], ["Sr", 0.9261, 0.3687, 0.2613], ["O", 0.4721, 0.4772, 0.8095], ["Be", 0.1483, 0.8667, 0.61], ["Sr", 0.0079, 0.2823, 0.8474], ["O", 0.6595, 0.7258, 0.8288], ["O", 0.3505, 0.1252, 0.409], ["Sr", 0.4183, 0.0285, 0.8391], ["H", 0.9942, 0.173, 0.2593], ["H", 0.3535, 0.169, 0.2159], ["H", 0.0744, 0.9436, 0.2233], ["H", 0.4312, 0.3183, 0.262], ["H", 0.3024, 0.172, 0.8925], ["H", 0.0013, 0.4796, 0.9068], ["H", 0.662, 0.0912, 0.8957], ["H", 0.5064, 0.8783, 0.9123]]}, "definitions": "The barrier for holes is the channel's valence edge less the insulator's, and that for electrons is the insulator's conduction edge less the channel's. By our own rule, the glass's valence edge passes over one filled level for every 20 anions, which in oxides usually puts it 0.2 to 0.7 eV under the highest, and with nitrogen can put it further. Its conduction edge passes over up to as many empty levels that are spread over fewer than ten atoms.", "run_times": ["r²SCAN and HSE06 on the channel in our DFT code, 2 runs (3 to 12 atoms): 17 to 235 s each on 16 vCPUs (AMD EPYC, Intel Xeon).", "melt, quench and vibrations of the glass with PET-MAD, 6 runs (126 atoms): 2,627 to 2,854 s each on 4 vCPUs (AMD EPYC).", "r²SCAN relaxation of the glass in our DFT code, 6 runs (126 atoms): 88 to 241 s each on 16 vCPUs (AMD EPYC).", "levels of the glass in our DFT code, once with HSE06 and twice with dielectric-dependent PBE0, 6 runs (126 atoms): 231 to 379 s each on 16 vCPUs (AMD EPYC).", "melt and quench of the film with PET-MAD, 16 runs (182 atoms): 2,975 to 3,681 s each on 4 vCPUs (AMD EPYC).", "relaxation of the sheet on the film with PET-MAD and D3, 16 runs (218 atoms): 754 to 1,053 s each on 4 vCPUs (AMD EPYC).", "r²SCAN+rVV10 relaxation of the stack in our DFT code, 16 runs (218 atoms): 121 to 629 s each on 16 vCPUs (AMD EPYC, Intel Xeon)."]}